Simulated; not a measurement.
{"formula": "BaRu2Ga2C", "space_group": "P4/mmm", "property": "band gap", "method": {"name": "HSE06, without phonons or spin–orbit coupling", "program": "dft", "known_error": "In our tests HSE06 closed several narrow gaps, of up to 0.3 eV, and an optical one of 0.75 eV. A zero can also be false where the real crystal has a lower symmetry."}, "values": {"band_gap_eV": 0.0}, "structure": {"cell": {"a": 4.121, "c": 6.136}, "sites": [["Ba", "1a", 0, 0, 0], ["Ru", "2e", 0, 0.5, 0.5], ["Ga", "2h", 0.5, 0.5, 0.2468], ["C", "1b", 0, 0, 0.5]], "relaxed_in": "r²SCAN", "starting_structure": "a calculated one from the Alexandria database"}, "ground_state": {"method": "r²SCAN", "program": "dft", "energy_above_hull_meV_per_atom": 29, "band_gap_eV": 0.0, "magnetic_order": "none"}, "run_times": {"this_property": ["HSE06 single point with band energies (6 atoms, 245 k-points, bands at 9 k-points): 16 s on 16 vCPUs (AMD EPYC)."]}}